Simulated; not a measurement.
{"formula": "C26H22N2O10S2", "space_group": "P-1", "property": "spin–orbit splittings at the band edges", "method": {"name": "r²SCAN with spin–orbit coupling", "program": "dft", "known_error": "In our tests on 11 semiconductors with no atom heavier than tellurium, r²SCAN's split-off energies were typically 5% under the measured ones (in Carrier and Wei, arXiv:cond-mat/0403409), while its gaps are usually too narrow, and its spin splittings have had only one test against measurement (Sakano et al., arXiv:1205.3005)."}, "notes": ["The bands, and so the gap, were made self-consistent with spin–orbit coupling, with no atom moved.", "The crystal has an inversion, which with time reversal keeps every level twofold, so no band's spins are split.", "Coordinates of k are in the reciprocal axes of the conventional cell.", "The remaining notes are on the crystal's structure and ground state.", "In a crystal of molecules, the gap in r²SCAN+rVV10 was typically 35 to 45% narrower than by G₀W₀ in our tests."], "values": {"r²SCAN_gap_without_the_coupling_eV": 2.64, "r²SCAN_gap_with_the_coupling_eV": 2.64, "valence_top_at": "zone-boundary point k = (0.5, 0, 0.5)", "conduction_bottom_at": "near k = (0, 0, 0.29)", "valence_spin_splitting_meV": 0, "valence_spin_splitting_coefficient_α_eV_Å": 0, "conduction_spin_splitting_meV": 0, "conduction_spin_splitting_coefficient_α_eV_Å": 0}, "structure": {"cell": {"a": 7.289, "b": 7.767, "c": 11.084, "alpha": 86.52, "beta": 88.38, "gamma": 70.46}, "sites": [["C", "2i", 0.0023, 0.0823, 0.4788], ["C", "2i", 0.0514, 0.2943, 0.3182], ["C", "2i", 0.0848, 0.1136, 0.3626], ["C", "2i", 0.1199, 0.3282, 0.2054], ["C", "2i", 0.1939, 0.971, 0.2911], ["C", "2i", 0.2579, 0.0124, 0.1792], ["C", "2i", 0.2541, 0.8268, 0.8872], ["C", "2i", 0.281, 0.9501, 0.7976], ["C", "2i", 0.3364, 0.6399, 0.8727], ["C", "2i", 0.3848, 0.8883, 0.6928], ["C", "2i", 0.4115, 0.3686, 0.4295], ["C", "2i", 0.4447, 0.5763, 0.7696], ["C", "2i", 0.468, 0.7004, 0.6791], ["H", "2i", 0.0308, 0.5914, 0.6296], ["H", "2i", 0.0612, 0.7971, 0.4697], ["H", "2i", 0.0979, 0.4648, 0.1662], ["H", "2i", 0.1657, 0.8748, 0.9664], ["H", "2i", 0.2274, 0.8288, 0.3216], ["H", "2i", 0.2657, 0.2116, 0.0516], ["H", "2i", 0.3136, 0.5433, 0.9411], ["H", "2i", 0.344, 0.9101, 0.1198], ["H", "2i", 0.339, 0.2833, 0.5846], ["H", "2i", 0.4032, 0.9834, 0.6222], ["H", "2i", 0.4911, 0.5692, 0.242], ["O", "2i", 0, 0.2273, 0.8795], ["O", "2i", 0.1871, 0.284, 0.7045], ["O", "2i", 0.3043, 0.526, 0.437], ["O", "2i", 0.3328, 0.2175, 0.9047], ["O", "2i", 0.4295, 0.2382, 0.5162], ["N", "2i", 0.2191, 0.1876, 0.1388], ["S", "2i", 0.1909, 0.1883, 0.8226]], "relaxed_in": "r²SCAN+rVV10", "starting_structure": "a measured one from the Crystallography Open Database"}, "ground_state": {"method": "r²SCAN+rVV10", "program": "dft", "energy_above_hull_meV_per_atom": 207, "magnetic_order": "none"}, "notes_on_the_results": {"notes": ["Without the coupling, neither edge is a threefold level that lies clear of the other bands, so no split-off energy is given."]}, "run_times": {"this_property": ["r²SCAN single point, 2 runs (62 atoms): 11 s (18 k-points) and 47 s (75 k-points) on 16 vCPUs (Intel Xeon).", "r²SCAN single point with band energies, 3 runs (62 atoms, 18 k-points): from 20 s (bands at 38 k-points) to 32 s (bands at 89 k-points) on 16 vCPUs (Intel Xeon), summing to 72 s.", "r²SCAN+SOC single point with band energies (62 atoms, 18 k-points, with a search for the band edges over many further k-points): 36 s on 16 vCPUs (Intel Xeon).", "Together these used 44 vCPU-minutes."]}}